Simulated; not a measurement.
{"formula": "La3ScO6", "space_group": "Cmc2_1", "property": "Pockels effect", "method": {"name": "r²SCAN perturbation theory for χ⁽²⁾, the Raman tensors, the Born charges and the vibrations at Γ, in a clamped cell at 0 K and at low optical frequency", "program": "The DFT code, with our own scripts for combining those by Veithen, Gonze and Ghosez's formula", "known_error": "In our tests on ten bulk crystals with gaps over 1.5 eV in r²SCAN, a main entry was typically 16% from the measured one and 0.6 to 1.3 times it, but three or four times off against films of AlN and GaN, and other entries were rougher."}, "notes": ["r is in Voigt's notation, with x, y and z along a, b and c. Symmetry gives the entries that aren't listed, and all change sign in the inverted crystal.", "Each largest value is over all polarisations of the light and directions of the field. The field's sense, which isn't given, is the one that makes r positive, and its parts' signs follow that.", "A field E changes the refractive index n by −n³rE/2.", "The remaining notes are on the crystal's structure and ground state.", "The gap in r²SCAN is typically 20 to 30% too narrow, by our tests."], "structure": {"cell": {"a": 9.439, "b": 11.848, "c": 5.83}, "sites": [["La", "4a", 0, 0.1046, 0], ["La", "8b", 0.1948, 0.393, 0.0387], ["Sc", "4a", 0, 0.3117, 0.5695], ["O", "4a", 0, 0.284, 0.2276], ["O", "4a", 0, 0.4599, 0.7304], ["O", "8b", 0.1539, 0.239, 0.7431], ["O", "8b", 0.1598, 0.0124, 0.2714]], "relaxed_in": "r²SCAN", "starting_structure": "a calculated one from the Alexandria database"}, "values": {"largest_r_pm_per_V": 3.88, "largest_n3r_pm_per_V": 32.8, "largest_n3r_over_the_permittivity_along_the_field_pm_per_V": 1.92, "of_the_largest_r": {"light_polarised": "along c", "field": "along c", "electrons_part_pm_per_V": 1.16, "ions_part_pm_per_V": 2.72, "clamped_permittivity_along_the_field": 17.1, "vibrations_that_give_most": [{"frequency_cm-1": 160, "part_pm_per_V": 0.65, "kinetic_energy": "72% on O and 22% on La"}, {"frequency_cm-1": 508, "part_pm_per_V": 0.56, "kinetic_energy": "72% on O and 27% on Sc"}, {"frequency_cm-1": 255, "part_pm_per_V": -0.46, "kinetic_energy": "89% on O"}]}, "r_pm_per_V": {"r33": 3.88, "r23": -2.57, "r51": -1.58, "r13": -1.57, "r42": -1.27}, "electrons_parts_pm_per_V": {"r33": 1.16, "r23": -0.59, "r51": -0.64, "r13": -0.65, "r42": -0.58}, "ions_parts_pm_per_V": {"r33": 2.72, "r23": -1.98, "r51": -0.94, "r13": -0.93, "r42": -0.69}, "refractive_indices_for_light_polarised": {"along a": 2.023, "along b": 2.017, "along c": 2.038}}, "ground_state": {"method": "r²SCAN", "program": "dft", "energy_above_hull_meV_per_atom": 62, "magnetic_order": "none"}, "notes_on_the_results": {"notes": ["The electrons' response keeps r²SCAN's own gap, which is about 4.4 eV on its k-mesh, though a mesh can miss the band edges. The cell is clamped, as above its acoustic resonances, so the part that a piezoelectric strain adds is left out.", "The product n³r is largest for about the same light and field as r.", "The ratio of n³r to the clamped permittivity along the field is largest for about the same light and field as r.", "The remaining notes are on the crystal's structure and ground state.", "Another structure of this formula, one from the Materials Project in space group R-3, lies 18 meV per atom below the crystal."]}, "run_times": {"this_property": ["r²SCAN DFPT Raman tensors and χ⁽²⁾ with their ground state (20 atoms, 12 k-points, 36-point k-mesh for the density and further k-points of its own for the field's response): 65 s on 16 vCPUs (AMD EPYC).", "r²SCAN DFPT Γ-point phonons, permittivity and Born charges with their ground state (20 atoms, 32 k-points, further k-points of its own for the field's response): 51 s on 16 vCPUs (AMD EPYC).", "Together these used 31 vCPU-minutes."]}}